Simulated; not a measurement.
{"formula": "Ag2Al2Te3Se", "space_group": "C2", "property": "phonon spectrum", "method": {"name": "harmonic phonons by finite displacements in r²SCAN+rVV10", "program": "The DFT code for the forces and phonopy 4.13 for the dynamical matrices, with our own scripts for the force constants, their interpolation and the sums", "known_error": "In our tests of r²SCAN on insulators without moments, the highest optical frequency at Γ, without any longitudinal shift, was typically 1.3% from the measured one (91 crystals) and the entropy at 298 K 1.2% (62), with nine in ten within about 6 and 4%, but one soft polar mode was 30% too low. Those tests had phonopy's usual interpolation, and not this one, which hasn't been tested against measurement. It's least sure for the softest sound waves, which it can make too stiff or too soft, and so for the displacements, above all in layers, chains or molecules."}, "notes": ["The force constants are from frozen waves at 6 distinct wavevectors, on a superlattice that is at least 12 Å across. One further wave was calculated apart, and the interpolation doesn't use it.", "The LO–TO splitting is from Born charges and ε∞ found by perturbation theory with r²SCAN.", "The optical frequencies at Γ are without the shift of the longitudinal modes.", "The sums over the modes are given whether or not the crystal survives to each temperature, and leave out anharmonicity and thermal expansion.", "An instability between the calculated wavevectors could be missed, as could a weak one to a uniform strain.", "The Debye temperature is that of a Debye spectrum with the same mean frequency, and can lie far from the usual one, which rests on the sound waves.", "Wavevectors q are in the reciprocal axes of the conventional cell.", "The values leave out spin–orbit coupling.", "The remaining notes are on the crystal's structure and ground state.", "r²SCAN+rVV10 puts Cu's and Ag's filled d levels too high, so such a compound's gap is typically 0.6 to 1.1 eV too narrow, and can close.", "With spin–orbit coupling a gap in r²SCAN+rVV10 is usually too narrow, so it needn't be nearer the real one than the gap without."], "values": {"has_imaginary_modes": false, "highest_frequency_cm-1": 356, "optical_frequencies_at_gamma_cm-1": [27, 29, 56, 58, 77, 81, 122, 123, 128, 132, 135, 138, 149, 152, 167, 289, 300, 316, 317, 327, 343], "highest_longitudinal_frequency_at_gamma_cm-1": 354, "frequencies_at_zone_boundary_cm-1": {"q = (1, 0, 0)": [25, 28, 42, 43, 45, 46, 65, 69, 99, 105, 122, 124, 127, 135, 137, 147, 156, 159, 293, 298, 320, 338, 342, 356], "q = (1/2, 1/2, 0)": [29, 33, 38, 46, 54, 60, 68, 79, 97, 103, 114, 119, 121, 138, 142, 151, 158, 162, 290, 311, 313, 321, 331, 355], "q = (1/2, 1/2, 1/2)": [29, 29, 35, 37, 43, 44, 70, 73, 105, 109, 121, 125, 129, 134, 135, 148, 160, 163, 295, 307, 319, 328, 336, 350], "q = (1, 0, 1/2)": [29, 32, 38, 47, 53, 61, 70, 76, 101, 101, 117, 120, 125, 130, 144, 149, 154, 165, 290, 296, 312, 332, 339, 350], "q = (0, 0, 1/2)": [32, 33, 39, 44, 52, 60, 75, 76, 92, 99, 116, 117, 122, 142, 144, 149, 156, 165, 298, 303, 307, 328, 339, 346]}, "dispersion_cm-1": {"(ζ, 0, 0)": {"ζ = 0": [0, 0, 0, 27, 29, 56, 57, 77, 81, 122, 123, 128, 134, 135, 139, 151, 152, 167, 300, 302, 317, 321, 338, 343], "ζ = 1/4": [14, 14, 24, 28, 30, 55, 58, 76, 80, 121, 123, 128, 133, 135, 138, 150, 152, 166, 299, 301, 318, 325, 338, 344], "ζ = 1/2*": [22, 23, 32, 33, 40, 52, 64, 72, 77, 121, 123, 128, 130, 135, 138, 148, 153, 164, 295, 299, 319, 332, 338, 349], "ζ = 3/4*": [25, 27, 39, 40, 43, 48, 68, 70, 84, 117, 123, 124, 128, 135, 137, 147, 155, 162, 293, 298, 319, 337, 340, 354], "ζ = 1": [25, 28, 42, 43, 45, 46, 65, 69, 99, 105, 122, 124, 127, 135, 137, 147, 156, 159, 293, 298, 320, 338, 342, 356]}, "(0, ζ, 0)": {"ζ = 0": [0, 0, 0, 27, 29, 56, 57, 78, 81, 122, 124, 128, 132, 135, 140, 149, 152, 167, 289, 307, 316, 325, 327, 354], "ζ = 1/4*": [22, 25, 29, 36, 45, 57, 59, 74, 81, 115, 121, 123, 130, 137, 142, 151, 155, 165, 289, 309, 315, 323, 327, 354], "ζ = 1/2*": [32, 34, 35, 45, 56, 61, 65, 80, 87, 108, 116, 119, 120, 139, 141, 151, 159, 162, 290, 311, 312, 326, 327, 355], "ζ = 3/4*": [29, 33, 40, 45, 47, 51, 67, 74, 103, 106, 116, 120, 124, 137, 137, 147, 159, 160, 294, 302, 315, 332, 337, 356], "ζ = 1": [25, 28, 42, 43, 45, 46, 65, 69, 99, 105, 122, 124, 127, 135, 137, 147, 156, 159, 293, 298, 320, 338, 342, 356]}, "(0, 0, ζ)": {"ζ = 0": [0, 0, 0, 27, 29, 56, 57, 77, 82, 123, 123, 128, 132, 135, 139, 152, 152, 167, 300, 300, 317, 317, 342, 343], "ζ = 1/8*": [13, 16, 26, 30, 30, 56, 58, 77, 80, 119, 123, 128, 130, 136, 140, 151, 153, 166, 299, 300, 315, 320, 341, 344], "ζ = 1/4*": [23, 27, 32, 36, 47, 57, 63, 77, 77, 114, 120, 125, 126, 138, 143, 151, 154, 166, 299, 300, 312, 323, 341, 345], "ζ = 3/8*": [29, 33, 34, 43, 52, 59, 74, 76, 80, 107, 117, 120, 123, 141, 144, 150, 155, 165, 298, 301, 309, 326, 340, 346], "ζ = 1/2": [32, 33, 39, 44, 52, 60, 75, 76, 92, 99, 116, 117, 122, 142, 144, 149, 156, 165, 298, 303, 307, 328, 339, 346]}}, "density_of_states": {"bin_width_cm-1": 20, "percent_of_modes": [0, 14, 11, 9, 2, 10, 14, 11, 4, 0, 0, 0, 0, 0, 5, 8, 8, 5]}, "mean_frequency_cm-1": 151, "mean_frequency_by_element_cm-1": {"Ag": 77, "Al": 288, "Te": 111, "Se": 146}, "debye_temperature_of_the_mean_frequency_K": 289, "widest_gap_cm-1": 122, "branch_groups": [{"branches": 18, "range_cm-1": [0, 167], "kinetic_energy_percent": {"Te": 47, "Ag": 33, "Se": 15}}, {"branches": 6, "range_cm-1": [289, 356], "kinetic_energy_percent": {"Al": 86}}], "zero_point_energy_meV_per_atom": 28.0, "vibrational_free_energy_meV_per_atom": {"50 K": 26, "100 K": 19, "200 K": -7, "298 K": -44, "600 K": -200, "1000 K": -467}, "vibrational_entropy_J_per_K_mol_atoms": {"50 K": 8.3, "100 K": 17.9, "200 K": 31.6, "298 K": 40.7, "600 K": 57.6, "1000 K": 70.2}, "isochoric_heat_capacity_J_per_K_mol_atoms": {"50 K": 10.8, "100 K": 17.1, "200 K": 21.9, "298 K": 23.4, "600 K": 24.5, "1000 K": 24.8}, "isochoric_specific_heat_at_298_K_J_per_g_K": 0.256, "mean_on_site_force_constant_N_per_m": {"Ag": 50, "Al": 143, "Te": 124, "Se": 127}, "rms_displacement_along_one_axis_at_298_K_Å": {"Ag": 0.175, "Al": 0.117, "Te": 0.124, "Se": 0.123}, "rms_displacement_along_one_axis_at_0_K_Å": {"Ag": 0.054, "Al": 0.055, "Te": 0.042, "Se": 0.046}, "rms_displacement_by_axis_at_298_K_Å": {"Ag": {"a": 0.176, "b": 0.17, "c": 0.177}, "Al": {"a": 0.114, "b": 0.119, "c": 0.118}, "Te": {"a": 0.131, "b": 0.122, "c": 0.119}, "Se": {"a": 0.111, "b": 0.119, "c": 0.124}}}, "structure": {"cell": {"a": 13.175, "b": 6.289, "c": 6.218, "beta": 117.11}, "sites": [["Ag", "4c", 0.1188, 0, 0.8582], ["Al", "4c", 0.1205, 0.4774, 0.3822], ["Te", "2a", 0, 0.7102, 0], ["Te", "4c", 0.25, 0.7346, 0.7307], ["Se", "2b", 0, 0.27, 0.5]], "relaxed_in": "r²SCAN+rVV10", "starting_structure": "a calculated one from the Open Quantum Materials Database"}, "ground_state": {"method": "r²SCAN+rVV10", "program": "dft", "energy_above_hull_meV_per_atom": 15, "magnetic_order": "none"}, "notes_on_the_results": {"notes": ["For the interpolation, each force constant, apart from the dipoles' part, which is summed by Ewald's method, is shared among its pair's periodic images, with weights that fall as the seventh power of their distance, and the shares are then adjusted to meet Born and Huang's conditions of rotational invariance and zero stress. That leaves the modes at the superlattice's own wavevectors as they were calculated.", "Calculated apart, the lowest mode is 14 cm⁻¹ at q = (1/4, 0, 0), where the interpolation gives 13.", "The zone's boundary is listed only where a wave doubles the cell. The softest mode there has 60% of its kinetic energy on Ag and 33% on Te. Ag moves furthest.", "The dispersion's lines are in the reciprocal axes of the conventional cell, and run from Γ up to the wave that doubles the primitive cell. A point with * is interpolated, which is least sure for the lowest branches, and can make a real mode imaginary, or an imaginary one real. At ζ = 0 the longitudinal modes have their shift for that direction."]}, "run_times": {"this_property": ["r²SCAN+rVV10 single point, 2 runs (8 atoms): 44 s (128 k-points) and 62 s (200 k-points) on 4 vCPUs (AMD EPYC).", "r²SCAN+rVV10 single point, 125 runs: from 10 s (8 atoms, 128 k-points) to 2.9 min (64 atoms, 25 k-points) on 16 vCPUs, summing to 66 min.", "r²SCAN DFPT permittivity and Born charges with their ground state (8 atoms, 72 k-points, 6×6×6 k-mesh for the density and further k-points of its own for the field's response): 59 s on 16 vCPUs (AMD EPYC).", "phonopy, phonon spectrum and thermal properties from given force constants (8 atoms): 3 s on 4 vCPUs (AMD EPYC).", "phonopy, phonon spectrum and thermal properties from given force constants (8 atoms): 11 s on 1 vCPU (Intel Xeon).", "phonopy, phonon density of states from given force constants (8 atoms): 5 s on 1 vCPU (Intel Xeon).", "phonopy, phonon dispersion from given force constants (8 atoms): 1 s on 1 vCPU (Intel Xeon).", "Together these used 18 vCPU-hours."]}}